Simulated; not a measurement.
{"formula": "BaCaCoF6", "space_group": "P-31c", "property": "magnetic ground state among collinear orders", "method": {"name": "r²SCAN+U (U = 2.3 eV on Co)", "program": "dft", "known_error": "On oxides and halides with a U in our tests, it told rightly whether a magnet has a net moment or is an antiferromagnet in 158 of 184, missed measured ordered moments by 0.3 μB on average, and gave an order to 10 of 11 that really have none. Its competing phases and elements may have used one too. Put on one zero, their energies agreed within 0.13 meV per atom in nine of ten, but about one magnetic run in fifty ended in another state."}, "notes": ["The moments are spins alone, and a site's is that within a sphere whose radius is about 0.4 of its atom's shortest bond.", "In our tests on five chlorides and bromides, the gap in r²SCAN with a U was up to 1.5 eV too narrow. We have tested no fluoride, whose gap may be several eV too narrow."], "caution": "Some of these results are doubtful; see the notes after them.", "structure": {"cell": {"a": 5.691, "c": 10.96}, "sites": [["Ba", "2b", 0, 0, 0], ["Ca", "2c", "1/3", "2/3", 0.25], ["Co", "2d", "2/3", "1/3", 0.25], ["F", "12i", 0.0252, 0.3758, 0.6456]], "relaxed_in": "r²SCAN+U (U = 2.3 eV on Co)", "starting_structure": "a calculated one from the Alexandria database"}, "values": {"magnetic_order": "ferromagnetic", "kind_of_order_is_decided_in_this_method": false, "net_moment_μB_per_formula_unit": 3.0, "magnetisation_T": 0.23, "site_moments_μB": {"Co": 2.65}}, "ground_state": {"method": "r²SCAN+U", "program": "dft", "energy_above_hull_meV_per_atom": 75}, "notes_on_the_results": {"notes": ["The lowest orders that were compared lie within 1 meV per magnetic atom of each other, so in this method the crystal would order only below about 10 K, if at all, unless other pairs of spins couple more strongly.", "The magnetic order is undecided, since the lowest states are too close to rank with confidence. One of them has opposed spins and no net moment, and the values are for another.", "This is the lowest state found from seven collinear starts. With the full k-points, and relaxed only where that promised a gain, the best other state, in which the share of Co–Co pairs that are opposed is none at 5.69 Å and all at 6.39 Å, lies within 0.1 meV per Co of it.", "The electrons with a U may settle in several states, and this is the lowest that a search found in this cell."]}}